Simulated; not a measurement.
{"formula": "Y3NiAl3Si2", "space_group": "P-62m", "property": "electric field gradients and quadrupole couplings", "method": {"name": "r²SCAN", "program": "our DFT code", "known_error": "In our tests on 74 crystals, 83 quadrupole couplings of various elements lay typically 10% from the measured ones, and within 25% four times in five, though small ones can be far off."}, "notes": ["The gradients are for atoms at rest. Vzz is the tensor's principal value of largest size. A coupling is the size of eQVzz/h, for the isotope's tabulated quadrupole moment Q (Stone, IAEA, INDC(NDS)-0833, 2021).", "The gradient at Ni is less sure than the known error says. In our repeats of gradients over 0.3 × 10²¹ V/m² that passed our other checks, our DFT code's and VASP's sizes differed by over a quarter at 17 of 48 sites of Ni and 12 of 44 of Ir, against 4% of all others."], "caution": "Some of these results are doubtful; see the notes after them.", "structure": {"cell": {"a": 6.848, "c": 4.17}, "sites": [["Y", "3f", 0.4066, 0, 0], ["Ni", "1a", 0, 0, 0], ["Al", "3g", 0.7685, 0, 0.5], ["Si", "2d", "1/3", "2/3", 0.5]], "relaxed_in": "r²SCAN", "starting_structure": "a calculated one from the Open Quantum Materials Database"}, "values": {"sites": {"Y": {"Vzz_1e21_V_per_m2": -1.71, "asymmetry": 0.45}, "Ni": {"Vzz_1e21_V_per_m2": 2.41, "asymmetry": 0.0, "isotope": "61Ni", "quadrupole_coupling_size_MHz": 9.44, "highest_NQR_line_MHz": 4.72}, "Al": {"Vzz_1e21_V_per_m2": -1.53, "asymmetry": 0.16, "Vzz_axis": "along c", "isotope": "27Al", "quadrupole_coupling_size_MHz": 5.42, "highest_NQR_line_MHz": 1.62}, "Si": {"Vzz_1e21_V_per_m2": -3.85, "asymmetry": 0.0}}}, "ground_state": {"method": "r²SCAN", "program": "our DFT code", "energy_above_hull_meV_per_atom": 0, "magnetic_order": "none"}, "notes_on_the_results": {"notes": ["By Löwdin's projections, Al's p orbital along the axis of Vzz holds 0.91 electrons, and the two across it 0.72 each on average. These counts move charge from anions to cations, so they compare only between sites with like neighbours, and to about 0.03 electron. In our tests an imbalance of under 0.2 electron followed the gradient poorly.", "At Y, Ni and Si, a coarser mesh of k-points may change the gradient by up to a quarter, or by 0.04 × 10²¹ V/m² where it is small."]}, "run_times": {"this_property": ["Our DFT code, r²SCAN single point with electric field gradients (9 atoms, 2,880 k-points): 16 s on 16 vCPUs (AMD EPYC).", "Our DFT code, r²SCAN single point with electric field gradients (9 atoms, 1,500 k-points): 30 s on 4 vCPUs (AMD EPYC).", "Our DFT code, r²SCAN single point (9 atoms, 768 k-points): 19 s on 4 vCPUs (AMD EPYC).", "Together these used 7.5 vCPU-minutes."]}}